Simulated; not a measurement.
{"formula": "Ni12P5", "space_group": "I4/m", "property": "surface energy and work function", "of": {"face": "(1 0 1)", "terminations": ["P, with Ni at 0.27 Å beneath it as cut", "2 Ni, with NiP at 0.24 Å beneath it as cut"]}, "method": {"name": "r²SCAN on a slab", "program": "dft", "known_error": "In our r²SCAN tests, work functions were 0.2 eV too low on average and up to 0.7 (37 faces of 16 crystals), and five elements' mean surface energies within 21% of measurement; compounds' are untested."}, "notes": ["The slab has no spin, so any moment that Ni would take up at the face is left out.", "The surface stress is rough: in our test on one face of a metal, it went from 0.8 to 1.9 N/m with the mesh and the thickness.", "The cut breaks 28.4 Ni–Ni (2.50 to 2.67 Å) and 28.4 Ni–P (2.20 to 2.57 Å) bonds per nm², for the two new faces together.", "The slab's two sides differ, so its energy and stress are their means, and any pair of numbers is in the order of the terminations.", "The slab is bare and stoichiometric. A learned potential (PET-OMat) chose its cut and starting positions, from which r²SCAN relaxed it, with its middle held. A reconstruction may have been missed, and no other thickness was tried."], "structure": {"cell": {"a": 8.54, "c": 5.023}, "sites": [["Ni", "8h", 0.0607, 0.3651, 0], ["Ni", "16i", 0.117, 0.8188, 0.2484], ["P", "2a", 0, 0, 0], ["P", "8h", 0.1949, 0.5866, 0]], "relaxed_in": "r²SCAN", "starting_structure": "a measured one from the Crystallography Open Database", "slab": {"atoms": 51, "thickness_A": 13.0, "surface_cell": {"a": 6.54, "b": 6.54, "gamma": 81.5}}}, "values": {"mean_surface_energy_J_per_m2": 1.43, "work_function_eV": [4.95, 4.84], "mean_tensile_surface_stress_averaged_over_directions_N_per_m": 1.1, "outer_atoms_move_out_from_slab_middle_A": [{"P": -0.24}, {"Ni": {"least": -0.39, "greatest": -0.07}}]}, "ground_state": {"method": "r²SCAN", "program": "dft", "energy_above_hull_meV_per_atom": 0, "magnetic_order": "none"}, "run_times": {"this_property": ["The learned potential PET-OMat, first guess at the structure, which DFT may not use (17 atoms): 9 s on 4 vCPUs (AMD EPYC).", "The learned potential PET-OMat, screening and relaxations of candidate slabs, 3 runs (at most 112 atoms): from 3.8 min (1 face) to 11 min (13 faces) on 16 vCPUs (AMD EPYC), summing to 20 min.", "r²SCAN relaxation in a fixed cell, 4 runs (cell with vacuum): from 37 s (34 atoms, 64 k-points, 4 steps) to 4.6 min (102 atoms, 20 k-points, 7 steps) on 16 vCPUs (AMD EPYC), summing to 9.2 min.", "r²SCAN single point, 8 runs: from 21 s (17 atoms, 11×11×11 k-mesh) to 3.4 min (102 atoms, 42 k-points, cell with vacuum) on 16 vCPUs (AMD EPYC), summing to 14 min.", "Together these used 11 vCPU-hours.", "These runs were for 4 cuts of its faces together."]}}